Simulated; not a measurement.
{"formula": "BaRhIn", "space_group": "C2/m", "property": "Bader charges", "method": {"name": "r²SCAN, with Bader's analysis of the density", "program": "our DFT code", "known_error": "In our tests on over 100 crystals, our DFT code's and VASP's mean charges of an element differed by 0.01 e in the median, and by about 0.3 e at most, in perchlorates, where our DFT code's match a calculation with all the electrons."}, "notes": ["A Bader charge is not an oxidation state: in a salt it's usually smaller, and in an alloy it also counts how the atoms share the space.", "Our own script averages the atoms' charges, and gives any maximum of the density on a bond between two like atoms of a non-metal or metalloid to those atoms.", "Electrons between the atoms, as in an electride, count as an atom's unless the density has a maximum there."], "structure": {"cell": {"a": 12.794, "b": 4.641, "c": 5.85, "beta": 100.31}, "sites": [["Ba", "4i", 0.1238, 0, 0.33], ["Rh", "4i", 0.2066, 0, 0.8881], ["In", "4i", 0.4017, 0, 0.1584]], "relaxed_in": "r²SCAN", "starting_structure": "a calculated one from the Alexandria database"}, "values": {"mean_charges_e": {"Ba": 1.17, "Rh": -0.96, "In": -0.21}, "mean_basin_volumes_Å3": {"Ba": 28.9, "Rh": 25.6, "In": 30.9}}, "ground_state": {"method": "r²SCAN", "program": "our DFT code", "energy_above_hull_meV_per_atom": 0, "magnetic_order": "none"}, "run_times": {"this_property": ["Our DFT code, r²SCAN single point with Bader charges (6 atoms, 576 k-points): 30 s on 4 vCPUs (AMD EPYC)."]}}